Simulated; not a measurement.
{"formula": "Na2CdGeS4", "space_group": "I-4", "property": "relaxed structure and formation energy", "method": {"name": "r²SCAN+rVV10", "program": "dft"}, "notes": ["The hull is built from a list of measured and predicted phases of these elements, in the same method. Most of those were relaxed by a learned potential and then loosely by DFT, which in a few left the potential's cell as it was.", "A label such as Na1 counts that element's sites, in the structure's order.", "The formation energy is relative to bcc Na, hcp Cd, diamond Ge and orthorhombic S₈.", "Our list of phases has no other structure of this formula, so none was compared.", "The gap in r²SCAN+rVV10 is typically 20 to 30% too narrow, by our tests."], "structure": {"cell": {"a": 6.464, "c": 9.26}, "sites": [["Na", "2a", 0, 0, 0], ["Na", "2c", 0, 0.5, 0.25], ["Cd", "2b", 0, 0, 0.5], ["Ge", "2d", 0, 0.5, 0.75], ["S", "8g", 0.1983, 0.2817, 0.6277]], "relaxed_in": "r²SCAN+rVV10", "before_relaxation": {"source": "a calculated one, made by putting other elements into a structure from the Materials Project or the Crystallography Open Database and relaxing it with the learned potential PET-OMat", "space_group": "C2", "cell": {"a": 8.852, "b": 10.264, "c": 6.329, "beta": 134.15}, "sites": [["Na", "2a", 0, 0, 0], ["Na", "2b", 0, 0.2503, 0.5], ["Cd", "2a", 0, 0.4947, 0], ["Ge", "2b", 0, 0.7442, 0.5], ["S", "4c", 0.1999, 0.6248, 0.4765], ["S", "4c", 0.2188, 0.8605, 0.9176]]}}, "values": {"formation_energy_eV_per_atom": -0.927, "energy_above_hull_meV_per_atom": 20, "cohesive_energy_eV_per_atom": 3.42, "band_gap_eV": 2.82, "gap_is_direct": true, "least_direct_gap_eV": 2.82, "density_g_per_cm3": 3.08, "volume_Å3_per_atom": 24.19, "magnetic_order": "none", "dimensions_of_bonding": 3, "is_polar": false, "nearest_neighbours_Å": {"Ge–S": 2.22, "Cd–S": 2.52, "Na–S": 2.68}, "neighbours": {"Na1": "4 S at 2.68 Å [NaS₄, with angles of 101 and 128°]", "Na2": "4 S at 2.90 Å [NaS₄, with angles of 99 and 134°]", "Cd": "4 S at 2.52 Å [CdS₄ tetrahedron, angles 103 to 124°]", "Ge": "4 S at 2.22 Å [GeS₄ tetrahedron, angles 105 to 119°]", "S": "1 Ge at 2.22 Å, 1 Cd at 2.52 Å and 2 Na at 2.68 and 2.90 Å"}, "shortest_distances_of_other_pairs_Å": {"Na–Na": 3.98, "Na–Cd": 3.98, "Na–Ge": 3.98, "Cd–Ge": 3.98}, "lowest_mixture_of_other_formulas": [{"formula": "Na2GeS3", "space_group": "P2_1/c", "share_of_atoms": 0.75, "formation_energy_eV_per_atom": -1.0, "structure_is_from": "the Materials Project"}, {"formula": "CdS", "space_group": "P6_3mc", "share_of_atoms": 0.25, "formation_energy_eV_per_atom": -0.786, "structure_is_from": "the Materials Project"}], "energy_above_that_mixture_meV_per_atom": 20}, "notes_on_the_results": {"notes": ["DFT reaches this structure both by itself and after a learned potential has taken the relaxation's first steps. No distortion of lower symmetry was looked for, except any that an order of spins or orbitals brings, so the crystal may be unstable against one.", "The crystal's relaxation began in space group C2 with 8 atoms in the primitive cell, and ended within 0.03 Å of the higher symmetry of space group I-4.", "Through its 4 S, each Na shares corners with 4 Na (Na–S–Na 91°), 4 Cd and 4 Ge. Through its 4 S, Cd shares corners with 8 Na and 4 Ge. Through its 4 S, Ge shares corners with 8 Na and 4 Cd.", "No moments survive from a start with parallel spins.", "The band gap is direct, at Γ."], "on_the_method": {"known_error": "On compounds with a large volume per atom in our tests, it missed measured formation enthalpies by 0.06 eV per atom and volumes by 1.7% on average. Its competing phases and elements may have used any of our builds. Put on one zero, their energies agreed within 0.13 meV per atom in nine of ten, but about one magnetic run in fifty ended in another state."}}, "run_times": {"relaxation_and_ground_state": ["The learned potential PET-MAD, first guess at the structure, which DFT may not use (8 atoms): 10 s on 4 vCPUs (Intel Xeon).", "r²SCAN+rVV10 single point, 2 runs (8 atoms, 48 k-points, spin-polarised): 24 to 25 s each on 4 vCPUs (Intel Xeon).", "r²SCAN+rVV10 relaxation, 4 runs (8 atoms): from 14 s (3×3×3 k-mesh, 2 steps) to 19 s (48 k-points, 6 steps) on 4 vCPUs (Intel Xeon), summing to 68 s.", "r²SCAN+rVV10 relaxation (8 atoms, 192 k-points, 9 steps): 37 s on 16 vCPUs (Intel Xeon).", "r²SCAN+rVV10 single point with band energies (8 atoms, 48 k-points, bands at 119 k-points): 6 s on 16 vCPUs (AMD EPYC).", "r²SCAN+rVV10 single point with band energies (8 atoms, 48 k-points, bands at 5 k-points): 14 s on 4 vCPUs (Intel Xeon).", "Together these used 21 vCPU-minutes."]}}